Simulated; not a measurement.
{"material": "A free film of polar orthorhombic (Pca2₁) ZrO2 with (010) faces, 2 layers of cations thick, with its lattice free, bare", "series": ["A free film of polar orthorhombic (Pca2₁) ZrO2 with (010) faces, 2 layers of cations thick, bare. What changes is the strain.", "A free film of polar orthorhombic (Pca2₁) ZrO2 with (010) faces, with its lattice free, bare. What changes is the thickness.", "A free film of a compound in the phase polar orthorhombic (Pca2₁) with (010) faces, 2 layers of cations thick, with its lattice free, bare. What changes is the compound.", "A free film of ZrO2 with faces that come from the fluorite cube's {100}, 2 layers of cations thick, with its lattice free, bare. What changes is the phase and its face."], "method": "Plane-wave PAW DFT in VASP 6.6.1, with static nuclei and a 600 eV cutoff, on a neutral periodic film of Zr4O8 with 14 Å of vacuum and a dipole correction. It was cut from the crystal's r²SCAN+rVV10 structure (indexed on a cell of 5.273, 5.062 and 5.085 Å at 90.0°, 90.0° and 90.0°), with a face of 5.085 × 5.273 Å at 90.0°. Energies are on a 2×2 k-mesh that is shifted off Γ. Levels are on a 2×2 one with Γ, which can miss a band's edge, and so are HSE06's energies, as differences from r²SCAN+rVV10's. One-shot HSE06 is HSE06's energy and levels on r²SCAN+rVV10's orbitals, without self-consistency. There is no vibrational energy, substrate or electrode. It began as the film that was found at that lattice with the help of the learned potential PET-MAD, whose search is in its own record, and r²SCAN+rVV10 then relaxed its atoms and its face's cell, with steps from PET-MAD. Areas are those before that, and its bonds are compared with the crystal's with that strain undone. That ended out of its phase, so it also freed 1 other form from that lattice. This one ended lowest, and came from another start than the first. The energy gained by freeing the lattice counts from the lower of that start and the first. Every atom was free, with no symmetry. The other functionals' values are single points on that structure and on its crystal's. By our own marks, a film keeps its phase if at most a twentieth of its middle layers' bonds break, as few are new, and as vectors they lie within 0.35 Å of the crystal's on average. A bond that moves by over 1.2 Å counts as broken.", "known_errors": ["r²SCAN+rVV10's bare surface energies, as means over Wulff shapes, against 17 measured on oxides, nearly all by calorimetry on powders: 28% off on average (our mark is 25%), and 7 are too large in size; the changes between them are 79% off (mark 50%), and 37 of 49 go the right way. This missed our marks. The measurements disagree too: monoclinic ZrO2 has 3.45 J/m² by its heat of solution (Radha et al., 2009), and 1.93 by that of adsorbing water (Drazin and Castro, 2015).", "r²SCAN+rVV10's shifts of the outer atoms, against 18 from diffraction on TiO2, Al2O3, MgO and ZnO: 64% off on average (our mark is 40%), and 12 are too large in size; 16 of 18 have the right sign. This missed our marks.", "The crystals' ionisation energies in HSE06, one-shot or self-consistent, against 9 from photoemission on oxides and GaN: 7% off on average (our mark is 10%), and 3 are too large in size; the changes between them are 71% off (mark 50%), and 24 of 27 go the right way. This missed our marks.", "A search with twice the effort, from another seed, found a lower form, by over 0.02 J/m², in 0 of 40 bare films that keep their phase. The largest gain was 0.00 J/m², or 0% of their mean surface energy.", "The records give the forms so found, but a film with no such start may have missed as much.", "In PBEsol, Quantum ESPRESSO's energies for each area differ from VASP's by 1.1% on average, in 82 of our bare films.", "On average over the 319 of our bare ZrO2 films that had both, one-shot HSE06 differs from self-consistent HSE06 by 0.2% in the energy for each area, +0.05 eV (+0.6%) in the ionisation energy and +0.12 eV (+2.4%) in the gap."], "doubts": ["Some of these results are doubtful; see the notes after them."], "thickness_at_the_crystal's_density_nm": 0.51, "r²SCAN+rVV10_phase": "Of the 16 bonds that its middle has as cut, it has broken 0, and it has made 0 new. As vectors they lie 0.52 Å from the crystal's. The coordination there is 4.9. So it has left its phase, as it was cut.", "energies": {"about": "The film's energy over that of its crystal, for the area of its two faces, so it's their mean.", "excess_energy_J_per_m2": {"r²SCAN+rVV10": 0.979, "r²SCAN": 0.758, "PBEsol": 0.702, "LDA": 0.945, "one-shot HSE06": 0.604, "HSE06": 0.607, "spread_as_percent_of_the_main_value": 38}, "the_compound's_usual_phase": "monoclinic (P2₁/c)", "the_film's_energy_over_that_phase's_crystal_meV_per_cation": {"r²SCAN+rVV10": 853.6, "r²SCAN": 683.9, "PBEsol": 639.6, "LDA": 830.6, "one-shot HSE06": 568.1, "HSE06": 570.8}, "its_own_crystal's_part_of_that_meV_per_cation": {"r²SCAN+rVV10": 34.8, "r²SCAN": 50.0, "PBEsol": 52.3, "LDA": 40.1, "one-shot HSE06": 62.4, "HSE06": 62.7}}, "r²SCAN+rVV10_stress": {"principal_strains_percent": [7.83, -10.31], "energy_gained_by_freeing_the_lattice_meV_per_cation": 483.0}, "levels_eV": {"the_top's_vacuum_over_the_bottom's": {"r²SCAN+rVV10": 0.0, "r²SCAN": 0.0, "PBEsol": 0.0, "LDA": 0.0, "HSE06": 0.0}, "about_the_edges": "Against the vacuum beside each face. The film's own edges are its last filled and first empty levels, wherever in the film they lie.", "the_film's_own_edges": {"r²SCAN+rVV10": {"top": {"ionisation_energy": 8.59, "electron_affinity": 3.51}, "bottom": {"ionisation_energy": 8.59, "electron_affinity": 3.51}, "gap": 5.08}, "one-shot HSE06": {"top": {"ionisation_energy": 9.37, "electron_affinity": 3.03}, "bottom": {"ionisation_energy": 9.37, "electron_affinity": 3.03}, "gap": 6.34}, "HSE06": {"top": {"ionisation_energy": 9.37, "electron_affinity": 3.15}, "bottom": {"ionisation_energy": 9.37, "electron_affinity": 3.15}, "gap": 6.22}}}, "r²SCAN+rVV10_structure": {"about": "Coordinations are Hoppe's effective ones, with their weighted bond lengths. An anion's charge is Bader's, with its hydrogens'. A face's anions are those down to 1.2 Å under its outer layer of cations.", "space_group_within_0.05_A": "Pmmn", "its_cut_leaves_two_like_faces": true, "the_crystal": {"coordination": 6.8, "bond_A": 2.148, "bader_charge_e": 2.68, "anions": ["4 O on 3 cations at 2.12 Å, -1.33 e", "4 O on 4 cations at 2.19 Å, -1.35 e"]}, "layers_of_cations_from_the_top": {"coordination": [4.9, 4.9], "bond_A": [2.057, 2.057], "bader_charge_e": [2.61, 2.61]}, "spacings_between_them_A": [2.414], "their_changes_from_the_crystal's_percent": [2.3], "each_face's_anions_and_any_foreign_ones_inside": {"top": ["2 O on 2 cations at 1.96 Å, -1.23 e", "2 O on 4 cations at 2.23 Å, -1.38 e"], "bottom": ["2 O on 2 cations at 1.96 Å, -1.23 e", "2 O on 4 cations at 2.23 Å, -1.38 e"]}, "cell_A": [[5.114, 0.452, 0.0], [0.469, 5.112, 0.0], [0.0, 0.0, 18.5]], "fractional_positions": {"O": "0.0336 0.7491 0.6230; 0.5336 0.2491 0.6230; 0.0334 0.2491 0.5260; 0.5334 0.7491 0.5260; 0.0334 0.7491 0.4740; 0.5334 0.2491 0.4740; 0.0333 0.2489 0.3770; 0.5333 0.7489 0.3770", "Zr": "0.7835 0.9990 0.5652; 0.2835 0.4990 0.5652; 0.2835 0.9990 0.4348; 0.7835 0.4990 0.4348"}}, "notes_on_the_results": {"doubts": ["This film has left the phase that it was cut from, so its values are those of the lowest form that was found, and its energy for each area isn't that phase's surface energy. "]}, "run_times": ["a crystal's r²SCAN+rVV10 relaxation in VASP, with steps from PET-MAD, 10 runs (12 to 24 atoms): 274 to 1,537 s each on 16 vCPUs (AMD EPYC, Intel Xeon).", "a search of the faces with the learned potential PET-MAD, 2 runs (12 atoms): 71 to 136 s each on 16 vCPUs (AMD EPYC, Intel Xeon).", "a film's r²SCAN+rVV10 relaxation in VASP, with steps from PET-MAD, 8 runs (12 atoms): 130 to 1,340 s each on 8 vCPUs (AMD EPYC, Intel Xeon).", "relaxations with the learned potential PET-MAD, 3 runs (12 atoms): 25 to 38 s each on 8 vCPUs (AMD EPYC).", "a film's single points in VASP, in r²SCAN+rVV10, r²SCAN, PBEsol and the LDA, with Bader's charges by critic2 (12 atoms): 241 s on 8 vCPUs (AMD EPYC).", "a film's one-shot HSE06 single point in VASP, after one in r²SCAN+rVV10 (12 atoms): 102 s on 16 vCPUs (AMD EPYC).", "a film's HSE06 single point in VASP, after one in r²SCAN+rVV10 (12 atoms): 305 s on 16 vCPUs (AMD EPYC).", "a crystal's single points in VASP, in r²SCAN+rVV10, r²SCAN, PBEsol and the LDA, with Bader's charges by critic2 (12 atoms): 230 s on 8 vCPUs (AMD EPYC).", "a crystal's one-shot HSE06 single point in VASP, after one in r²SCAN+rVV10, 3 runs (12 atoms): 86 to 197 s each on 8 vCPUs (AMD EPYC).", "a crystal's HSE06 single point in VASP, after one in r²SCAN+rVV10 (12 atoms): 710 s on 16 vCPUs (Intel Xeon).", "a crystal's single points in VASP, in r²SCAN+rVV10, r²SCAN, PBEsol and the LDA, with Bader's charges by critic2, 2 runs (12 atoms): 179 to 240 s each on 16 vCPUs (AMD EPYC).", "a crystal's HSE06 single point in VASP, after one in r²SCAN+rVV10, 2 runs (12 atoms): 1,148 to 1,197 s each on 32 vCPUs (AMD EPYC).", "a crystal's r²SCAN+rVV10 relaxation in VASP, with steps from PET-MAD, 2 runs (12 atoms): 330 to 446 s each on 8 vCPUs (Intel Xeon)."]}